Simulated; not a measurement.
{"formula": "In2AsP", "space_group": "I-42d", "property": "point defect", "of": {"defect": "As on P's site"}, "method": {"name": "r²SCAN+rVV10 supercell at one k-point, searched from several starting structures in PBEsol, corrected for its size, and set against HSE06's band edges", "program": "VASP 6.6.1, with our DFT code for the band edges and the permittivity, and pydefect 0.10.1 for the correction", "known_error": "This sort of defect wasn't checked systematically, but donors' levels deeper than 0.1 eV were 0.4 eV from measured ones on average, and anion vacancies' 0.6 eV; formation energies were 0.5 eV off for Schottky and Frenkel pairs, nearly all in halides, and a like calculation of neutral oxygen vacancies was 0.8 eV off."}, "notes": ["Charges from +2 to −2 were calculated, in a supercell of 48 atoms whose images lie 11.2 Å apart. There, at one mean-value k-point, away from Γ, VASP relaxed 13 defect structures with PBEsol, and then, with r²SCAN+rVV10, the best at each charge that the defect held. A relaxation stops, often at its first step in the second functional, once it is predicted to gain under 4 meV more in the first or 8 meV in the second, and that gain is counted. One that runs out of steps may have up to 50 meV left. The size correction (after Kumagai and Oba) uses a static permittivity of 13.9.", "An electron that might trap itself beside it wasn't sought. Only the nearest neighbours are listed, so longer bonds may be left out."], "caution": "Some of these results are doubtful; see the notes after them.", "structure": {"cell": {"a": 5.984, "c": 11.958}, "sites": [["In", "8d", 0.2606, 0.25, 0.125], ["As", "4a", 0, 0, 0], ["P", "4b", 0, 0, 0.5]], "relaxed_in": "r²SCAN+rVV10", "starting_structure": "a calculated one from the Alexandria database"}, "values": {"host_band_gap_eV": 0.91, "stable_charges": [0], "transition_levels": [], "formation_energy_with_fermi_level_at_valence_band_top_eV": {"0": -0.01}, "formation_energy_with_fermi_level_in_mid_gap_eV": -0.01, "growth_for_these_energies": {"favours_the_defect": "most", "chemical_potentials_from_elements_at_0_K_eV": {"As": -0.01, "P": 0.0}, "in_equilibrium_with": ["solid InAs from the Materials Project"]}}, "ground_state": {"method": "r²SCAN+rVV10", "program": "our DFT code", "energy_above_hull_meV_per_atom": 2, "magnetic_order": "none"}, "notes_on_the_results": {"notes": ["Aligned by the mean electrostatic potential, HSE06's valence-band top lies 0.18 eV below r²SCAN+rVV10's, and its conduction-band bottom 0.14 eV above r²SCAN+rVV10's, whose gap is 0.59 eV with the supercell's settings. Unless it is said below, a deep level stays put while those edges move, so its depth changes by that edge's shift.", "The defect is neutral at every Fermi level, with no level in the gap.", "At a charge of 0, it has 4 In at 2.61 Å, where P had 4 In at 2.55 Å.", "These energies put the crystal 2 meV per atom above its competing phases of other formulas, which is within the functional's error, so it is taken as level with them, which narrows the chemical potentials' range or fixes them.", "With the Fermi level at the valence-band top, the formation energy is 1.87 eV at a charge of +2. By these runs that charge is never stable, and in a larger cell the defect may not keep it.", "When neutral it costs about nothing, so it mixes freely with the host.", "The remaining notes are on the crystal's structure and ground state.", "At its size, the gap in r²SCAN+rVV10 is typically 20 to 40% too narrow, by our tests, and can be under half the real one."]}, "run_times": {"this_property": ["Our DFT code, r²SCAN single point, 2 runs (8 atoms): 8 s (75 k-points) and 11 s (200 k-points) on 4 vCPUs (AMD EPYC).", "Our DFT code, r²SCAN single point with band energies, 3 runs (8 atoms): from 8 s (147 k-points, bands at 3 k-points) to 22 s (147 k-points, bands at 70 k-points) on 4 vCPUs (AMD EPYC), summing to 42 s.", "Our DFT code, HSE06 single point (8 atoms, 75 k-points): 27 s on 16 vCPUs (AMD EPYC).", "Our DFT code, r²SCAN DFPT Γ-point phonons, permittivity and Born charges with their ground state (8 atoms, 200 k-points, further k-points of its own for the field's response): 44 s on 16 vCPUs (AMD EPYC).", "pydefect, finite-size charge corrections, 12 runs: 2 to 3 s each on 4 vCPUs, summing to 27 s.", "Its runs, timed or not, include those on the perfect crystal, and any on an element, but not those behind its hull of competing phases."]}}